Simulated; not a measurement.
{"formula": "Na2AgCuCl4", "space_group": "Pmn2_1", "property": "electric field gradients and quadrupole couplings", "method": {"name": "r²SCAN+rVV10", "program": "dft", "known_error": "In our tests on 74 crystals, 83 quadrupole couplings of various elements lay typically 10% from the measured ones, and within 25% four times in five, though small ones can be far off."}, "notes": ["The gradients are for atoms at rest. Vzz is the tensor's principal value of largest size. A coupling is the size of eQVzz/h, for the isotope's tabulated quadrupole moment Q (Stone, IAEA, INDC(NDS)-0833, 2021). A site's number counts its element's sites in the structure's order.", "The remaining notes are on the crystal's structure and ground state.", "r²SCAN binds monovalent Cu in halides too weakly against divalent Cu and the metal, by 0.3 to 0.5 eV for each Cu atom in our tests against measurement. So it makes the real CuCl, CuBr and CuI unstable, and halides with less Cu too stable.", "r²SCAN+rVV10 puts Cu's and Ag's filled d levels too high, so such a compound's gap is typically 1 to 2 eV too narrow, and can close."], "caution": "Some of these results are doubtful; see the notes after them.", "structure": {"cell": {"a": 7.704, "b": 6.411, "c": 6.918}, "sites": [["Na", "4b", 0.2448, 0.3387, 0], ["Ag", "2a", 0, 0.1218, 0.5298], ["Cu", "2a", 0, 0.7831, 0.9644], ["Cl", "2a", 0, 0.4629, 0.7233], ["Cl", "2a", 0, 0.5719, 0.2196], ["Cl", "4b", 0.2301, 0.9437, 0.816]], "relaxed_in": "r²SCAN+rVV10", "starting_structure": "a calculated one from the Alexandria database"}, "values": {"sites": {"Na": {"Vzz_1e21_V_per_m2": -0.41, "asymmetry": 0.25, "isotope": "23Na", "quadrupole_coupling_size_MHz": 1.03, "highest_NQR_line_MHz": 0.523}, "Ag": {"Vzz_1e21_V_per_m2": 7.68, "asymmetry": 0.1}, "Cu": {"Vzz_1e21_V_per_m2": 7.14, "asymmetry": 0.32, "Vzz_axis": "at 88° to its shortest bond (to Cl)", "isotope": "63Cu", "quadrupole_coupling_size_MHz": 38.0, "highest_NQR_line_MHz": 19.3}, "Cl1": {"Vzz_1e21_V_per_m2": 5.94, "asymmetry": 0.1, "isotope": "35Cl", "quadrupole_coupling_size_MHz": 11.7, "highest_NQR_line_MHz": 5.87}, "Cl2": {"Vzz_1e21_V_per_m2": 6.44, "asymmetry": 0.08, "isotope": "35Cl", "quadrupole_coupling_size_MHz": 12.7, "highest_NQR_line_MHz": 6.37}, "Cl3": {"Vzz_1e21_V_per_m2": -5.32, "asymmetry": 0.85, "isotope": "35Cl", "quadrupole_coupling_size_MHz": 10.5, "highest_NQR_line_MHz": 5.85}}}, "ground_state": {"method": "r²SCAN+rVV10", "program": "dft", "energy_above_hull_meV_per_atom": 70, "magnetic_order": "none"}, "notes_on_the_results": {"notes": ["By Löwdin's projections, Cu's d orbitals hold 9.88 electrons, and dxy + dx²−y² − (dxz + dyz)/2 − dz² is −0.01, with z along the axis of Vzz. These counts move charge from anions to cations, so they compare only between sites with like neighbours, and to about 0.03 electron. A positive imbalance makes Vzz more positive, but uneven p orbitals, which aren't counted, often outweigh it.", "Where the asymmetry is near 1, Vzz's sign and axis say little.", "The remaining notes are on the crystal's structure and ground state.", "The crystal's relaxation moved far from the starting structure."]}, "run_times": {"this_property": ["r²SCAN+rVV10 single point with electric field gradients (16 atoms, 120 k-points): 14 s on 16 vCPUs (Intel Xeon).", "r²SCAN+rVV10 single point (16 atoms, 120 k-points): 18 s on 16 vCPUs (Intel Xeon).", "Together these used 8.5 vCPU-minutes."]}}